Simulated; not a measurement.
{"formula": "La3NiPd", "space_group": "C2/m", "property": "magnetic ground state among collinear orders", "method": {"name": "r²SCAN", "program": "dft", "known_error": "On metals with no moment on V to Ni or in an f shell in our tests, it told rightly whether a magnet has a net moment or is an antiferromagnet in 4 of 7, gave moments to 7 of 18 that have no magnetic order, and made weak magnets' moments several times too large. Its competing phases and elements may have used any of our builds. Put on one zero, their energies agreed within 0.13 meV per atom in nine of ten, but about one magnetic run in fifty ended in another state."}, "notes": ["The moments are spins alone, and a site's is that within a sphere whose radius is about 0.4 of its atom's shortest bond.", "A label such as La1 counts that element's sites, in the structure's order."], "caution": "Some of these results are doubtful; see the notes after them.", "values": {"magnetic_order": "antiferromagnetic", "kind_of_order_is_decided_in_this_method": true, "net_moment_μB_per_formula_unit": 0.0, "site_moments_μB": {"La1": [0.1, -0.1], "La2": [0.01, -0.01], "La3": [0.08, -0.08], "Ni": [0.01, -0.01]}, "list_of_orders": [{"order": "the ground state's order (spins opposed in all of the La1–La1 pairs at 3.67 Å, none of the La3–La3 pairs at 4.04 Å, none at 5.03 Å and 2/3 of the La1–La1 pairs at 5.46 Å)", "energy_meV_per_magnetic_atom": -3.4}, {"order": "spins opposed in all of the La1–La1 pairs at 3.67 Å, none of the La3–La3 pairs at 4.04 Å, all at 5.03 Å and 2/3 of the La1–La1 pairs at 5.46 Å", "energy_meV_per_magnetic_atom": -2.9}, {"order": "spins opposed in all of the La3–La3 pairs at 4.04 Å and half at 5.03 Å", "energy_meV_per_magnetic_atom": -1.3}, {"order": "parallel spins", "energy_meV_per_magnetic_atom": 0}]}, "structure": {"cell": {"a": 16.105, "b": 4.044, "c": 8.452, "beta": 96.77}, "sites": [["La", "4i", 0.0527, 0, 0.3188], ["La", "4i", 0.2308, 0, 0.6968], ["La", "4i", 0.3939, 0, 0.0411], ["Ni", "4i", 0.214, 0, 0.0688], ["Pd", "4i", 0.4061, 0, 0.4246]], "relaxed_in": "r²SCAN", "starting_structure": "a calculated one from the Alexandria database"}, "ground_state": {"method": "r²SCAN", "program": "dft", "energy_above_hull_meV_per_atom": 28}, "notes_on_the_results": {"notes": ["By their coarse meshes of k-points, the list's energies can be several meV off.", "Spins are parallel out to 3.57 Å, and opposed in all of the La1–La1 pairs at 3.67 Å and in none of the La1–La3 pairs at 3.84 Å. Each spin is spread over several atoms or lies between them. The spin density's absolute value adds up to 0.82 μB per formula unit, and the moments within atomic spheres, without their signs, to 0.21. The state that counts as parallel spins has a net moment of 0.70 μB per formula unit. DFT often gives a metal weak moments that the real one lacks, so this one's may not be real.", "This is the lowest state found from 17 collinear starts. The list's distances and energies, per magnetic atom, are from rougher runs with fewer k-points, on the structure relaxed from parallel spins. With the full k-points, and relaxed only where that promised a gain, this state lies 3.6 meV per magnetic atom below parallel spins. Relaxing this order promised next to no gain, so its structure is the one to which the parallel start relaxed. Most of the moment lies outside the spheres of the atoms that count as magnetic, so these energies aren't couplings between those atoms' spins. The list leaves out the starts that lost their opposed spins, or that were compared only on other k-points, and some higher states. The atoms that count as magnetic here are 2/3 of the La."]}}